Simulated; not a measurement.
{"formula": "MgGa5", "space_group": "Cmmm", "property": "orbital make-up of the electronic states", "method": {"name": "r²SCAN, with Löwdin's projections of the states", "program": "our DFT code", "known_error": "In our tests on 61 crystals, our DFT code and VASP agreed within 0.05 eV on a centre and 1 point on a share nine times in ten, but another choice of orbitals often changes a share by 10 to 60% of itself, and typically moves a centre by 0.1 eV, or by 0.3 for an early metal's d and 0.7 for a metal's p."}, "notes": ["Our DFT code projects the states on free atoms' orbitals, made orthogonal by Löwdin's method, and our own script averages over energy, so counts and shares are approximate.", "A shell's centre is the mean energy of the middle 80% of its filled states, over all its element's atoms, and its marks are the means around their 10% and 90% points. Its count includes its share of the bonds, so a formally empty shell has one too.", "Energies are from the Fermi level, and states are counted down to −17 eV. A shell may have gaps between its marks, so its centre is a mean and needn't be a level. Weight in a distant band can pull a mark far out, and the centre too.", "Densities of states are of both spins, and are converged to about 5%, except beside narrow peaks and in dips. Those at the Fermi level are averaged over about 0.1 eV, so beside a steep edge they take in its tail.", "The rest of the states lies in shells that aren't named, such as most elements' outer s, or in no orbital, as between the atoms. Most metals' empty p shells aren't projected on, so their neighbours' counts and shares take in part of that weight."], "structure": {"cell": {"a": 4.215, "b": 12.451, "c": 4.088}, "sites": [["Mg", "2a", 0, 0, 0], ["Ga", "2c", 0.5, 0, 0.5], ["Ga", "4i", 0, 0.3326, 0], ["Ga", "4j", 0, 0.1705, 0.5]], "relaxed_in": "r²SCAN", "starting_structure": "a calculated one from the Alexandria database"}, "values": {"filled_shells": {"Ga 4s": {"electrons_per_atom": 1.3, "centre_eV": -5.45, "lower_mark_eV": -10.0, "upper_mark_eV": -1.1}, "Ga 4p": {"electrons_per_atom": 2.0, "centre_eV": -4.19, "lower_mark_eV": -9.1, "upper_mark_eV": -0.8}}, "states_at_the_fermi_level_per_eV_per_atom": 0.36, "mean_states_per_eV_per_atom_in_ranges_from_the_fermi_level": {"−1.5 to 0 eV": 0.35, "−0.3 to 0 eV": 0.35, "0 to 0.3 eV": 0.34, "0 to 1.5 eV": 0.37}, "shares_at_the_fermi_level_percent": {"Ga 4p": 63, "Ga 4s": 28, "the rest": 8}, "states_at_the_fermi_level_per_eV_per_atom_of_its_element": {"Ga 4s": 0.12, "Ga 4p": 0.27}}, "ground_state": {"method": "r²SCAN", "program": "our DFT code", "energy_above_hull_meV_per_atom": 109, "magnetic_order": "none"}, "notes_on_the_results": {"notes": ["Within 1.5 eV of the Fermi level the density of states, per eV and atom and averaged over about 0.1 eV, is highest (0.41) at +1.00 eV. Within 1.5 eV of the Fermi level it is lowest (0.32) at the lower end of that range."]}, "run_times": {"this_property": ["Our DFT code, r²SCAN single point with density of states (6 atoms, 9×9×9 k-mesh, 4,624-point k-mesh for the density of states): 18 s on 16 vCPUs (AMD EPYC)."]}}